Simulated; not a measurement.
{"formula": "Rh2MnSi", "space_group": "P4/mmm", "property": "orbital make-up of the electronic states", "method": {"name": "r²SCAN, with Löwdin's projections of the states", "program": "our DFT code", "known_error": "In our tests on 61 crystals, our DFT code and VASP agreed within 0.05 eV on a centre and 1 point on a share nine times in ten, but another choice of orbitals often changes a share by 10 to 60% of itself, and typically moves a centre by 0.1 eV, or by 0.3 for an early metal's d and 0.7 for a metal's p."}, "notes": ["Our DFT code projects the states on free atoms' orbitals, made orthogonal by Löwdin's method, and our own script averages over energy, so counts and shares are approximate.", "A shell's centre is the mean energy of the middle 80% of its filled states, over all its element's atoms, and its marks are the means around their 10% and 90% points. Its count includes its share of the bonds, so a formally empty shell has one too.", "Energies are from the Fermi level, and states are counted down to −12 eV, or −17 for Si 3p. A shell may have gaps between its marks, so its centre is a mean and needn't be a level. Weight in a distant band can pull a mark far out, and the centre too.", "Densities of states are of both spins, and are converged to about 5%, except beside narrow peaks and in dips. Those at the Fermi level are averaged over about 0.1 eV, so beside a steep edge they take in its tail.", "The rest of the states lies in shells that aren't named, such as most elements' outer s, or in no orbital, as between the atoms. Most metals' empty p shells aren't projected on, so their neighbours' counts and shares take in part of that weight.", "The remaining notes are on the crystal's structure and ground state.", "r²SCAN can give a metal moments that are too large, or that the real one lacks, and can choose the wrong order."], "values": {"filled_shells": {"Rh 4d": {"electrons_per_atom": 8.4, "centre_eV": -3.51, "lower_mark_eV": -5.9, "upper_mark_eV": -1.4}, "Mn 3d": {"electrons_per_atom": 5.5, "centre_eV": -3.15, "lower_mark_eV": -5.4, "upper_mark_eV": -1.2}, "Si 3p": {"electrons_per_atom": 2.8, "centre_eV": -5.17, "lower_mark_eV": -7.3, "upper_mark_eV": -2.1}}, "states_at_the_fermi_level_per_eV_per_atom": 0.34, "mean_states_per_eV_per_atom_in_ranges_from_the_fermi_level": {"−1.5 to 0 eV": 0.46, "−0.3 to 0 eV": 0.29, "0 to 0.3 eV": 0.42, "0 to 1.5 eV": 0.51}, "shares_at_the_fermi_level_percent": {"Rh 4d": 55, "Si 3p": 13, "Mn 3d": 11, "the rest": 20}, "states_at_the_fermi_level_per_eV_per_atom_of_its_element": {"Rh 4d": 0.37, "Mn 3d": 0.15, "Si 3p": 0.18}}, "structure": {"cell": {"a": 4.157, "c": 3.067}, "sites": [["Rh", "2e", 0, 0.5, 0.5], ["Mn", "1a", 0, 0, 0], ["Si", "1c", 0.5, 0.5, 0]], "relaxed_in": "r²SCAN", "starting_structure": "a calculated one from the Open Quantum Materials Database"}, "ground_state": {"method": "r²SCAN", "program": "our DFT code", "energy_above_hull_meV_per_atom": 78, "magnetic_order": "ferromagnetic"}, "notes_on_the_results": {"notes": ["Within 1.5 eV of the Fermi level the density of states, per eV and atom and averaged over about 0.1 eV, is highest (0.83) at the upper end of that range. Within 1.5 eV of the Fermi level it is lowest (0.28) at −0.20 eV.", "The remaining notes are on the crystal's structure and ground state.", "The crystal lies 78 meV per atom above another structure of this formula, one from the Materials Project in space group Fm-3m."]}, "run_times": {"this_property": ["Our DFT code, r²SCAN single point with density of states (4 atoms, 972 k-points, 5,376-point k-mesh for the density of states, spin-polarised): 53 s on 4 vCPUs (Intel Xeon)."]}}